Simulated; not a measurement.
{"formula": "NiPt4Cu3", "space_group": "I4/mmm", "property": "magnetic ground state among collinear orders", "method": {"name": "r²SCAN", "program": "dft", "known_error": "On metals of V to Ni other than oxides and halides in our tests, it told rightly whether a magnet has a net moment or is an antiferromagnet in 82 of 96, made strong magnets' net moments 14% too large on average, and gave moments to 13 of 22 that have no magnetic order. Its competing phases and elements may have used any of our builds. Put on one zero, their energies agreed within 0.13 meV per atom in nine of ten, but about one magnetic run in fifty ended in another state."}, "notes": ["The moments are spins alone, and a site's is that within a sphere whose radius is about 0.4 of its atom's shortest bond.", "A label such as Cu2 counts that element's sites, in the structure's order.", "The values with spin–orbit coupling rest on a further run, with no atom moved and the spins started along c. All the others leave it out.", "Plain r²SCAN's moments in the antiferromagnetic metals that we tested were about right where the measured ones are large, but 1 to 2 μB too high where those are about 2 μB or less. Plain r²SCAN also gives moments, small or large, to many metals that have no magnetic order."], "caution": "Some of these results are doubtful; see the notes after them.", "values": {"magnetic_order": "antiferromagnetic", "kind_of_order_is_decided_in_this_method": true, "net_moment_μB_per_formula_unit": 0.0, "site_moments_μB": {"Ni": [1.08, -1.08], "Pt": [0.15, -0.15], "Cu2": [0.04, -0.04, 0.0]}, "with_spin_orbit": {"sizes_of_spin_moments_μB": {"Ni": 1.04, "Pt": 0.14}}, "without_it_on_the_same_k_points": {"sizes_of_spin_moments_μB": {"Ni": 1.08, "Pt": 0.15}}, "list_of_orders": [{"order": "parallel spins", "energy_meV_per_magnetic_atom": 0}, {"order": "the ground state's order (spins opposed in none of the Ni–Ni pairs at 3.88 Å and half at 7.63 Å)", "energy_meV_per_magnetic_atom": 9.8}, {"order": "spins opposed in none of the Ni–Ni pairs at 3.88 Å and all at 7.63 Å", "energy_meV_per_magnetic_atom": 17.6}, {"order": "spins opposed in all of the Ni–Ni pairs at 3.88 Å and half at 7.63 Å", "energy_meV_per_magnetic_atom": 70}]}, "structure": {"cell": {"a": 3.879, "c": 14.231}, "sites": [["Ni", "2a", 0, 0, 0], ["Pt", "8g", 0, 0.5, 0.1236], ["Cu", "2b", 0, 0, 0.5], ["Cu", "4e", 0, 0, 0.2498]], "relaxed_in": "r²SCAN", "starting_structure": "a calculated one from the Alexandria database"}, "ground_state": {"method": "r²SCAN", "program": "dft", "energy_above_hull_meV_per_atom": 20}, "notes_on_the_results": {"notes": ["By their coarse meshes of k-points, the list's energies can be several meV off.", "Spins are parallel out to 5.49 Å, and opposed in half of the Ni–Ni pairs at 7.63 Å and in none at 7.76 Å. The spins form (001) layers 7.1 Å apart, two up and two down.", "This is the lowest state found from six collinear starts. The list's distances and energies, per Ni, are from rougher runs with fewer k-points, on the structure relaxed from parallel spins. With the full k-points, and relaxed only where that promised a gain, this state lies 12.1 meV per Ni below parallel spins. Relaxing this order promised next to no gain, so its structure is the one to which the parallel start relaxed. The list leaves out further states, from +72 up."]}}